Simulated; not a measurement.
{"what": "The passage of one Ta atom through monolayer 1H-MoS₂ with one S vacancy in the upper face.", "series": ["Metals through monolayer 1H-MoS₂ with one S vacancy in the upper face (the metal changes)", "Ta through monolayer 1H-MoS₂ with one S vacancy in the upper face, under biaxial tension (the strain changes)", "Ta through openings in monolayer 1H-MoS₂ (the opening changes)", "Ta through sheets with one chalcogen vacancy in the upper face (the sheet changes)"], "method": "Plane-wave PAW DFT in our DFT code, with a smooth cutoff about 450 eV, Gaussian smearing of 0.01 eV, a dipole correction and a search for lower electronic states at each minimum and top. Structures, and every value that names no other method, are from r²SCAN+rVV10 on Γ alone, at its own lattice constant. The values of HSE06+rVV10, rev-vdW-DF2, RPBE are single points at those structures, and not their own minima or saddles. HSE06's rVV10 has our DFT code's own fitted damping. RPBE has no dispersion. Each value under energies includes the change that r²SCAN+rVV10 gave on a Γ-centred 3×3 k-mesh. The periodic cell is neutral, with one guest, and the sheet free-standing, with no substrate, metal film or field. Energies are static, with no zero-point or thermal terms, and with collinear spin and no spin–orbit coupling.", "search": "The learned potential PET-MAD-S 1.6 proposed the structures: it dropped the atom on up to ten spots of each face (or of one, where they're alike) and put it at 16 random places in the sheet, all within 2.4 Å of the defect's middle, and relaxed 14 ways through, of which 3 had their minima relaxed in DFT. The minima and tops given here were then relaxed in r²SCAN+rVV10, with every atom free and the cell fixed, the tops by a climbing elastic band. The atom was also dropped into the widest channel in r²SCAN+rVV10 itself. The path is the lowest over all those hops, which may be joined through copies by symmetry. Hops that looked far lower than the highest weren't climbed. No path was tried on which the atom stays behind in place of one of the sheet's, so a lower route may exist.", "lab_check": "The barriers are unchecked, as we found no measured one for a metal's passage through a known opening. Against related measurements, mostly on supported sheets or bulk crystals, r²SCAN+rVV10 missed two of our marks. Taking a top under the free atom's energy plus 0.3 eV as passable, it gave 4 of 5 reported outcomes (3 of them inferred with DFT's help), but not the only one that was blocked, Au at bilayer silica. For K on graphene it gave a binding 46% (0.46 eV) stronger, and a height just over 7% lower, than those on graphite, against marks of 25% and 7%. It met our marks on 6 bond lengths in graphene's holes (1.2% off on average; 4 are EXAFS fits of N-doped carbon powders) and on adatoms' sites and magnetism (5 of 6 right, but not Co's site).", "known_errors": "The search can miss a lower path or minimum. A second one, with other random starts and twice the effort, moved 5 of 58 random cases' barriers by over 0.1 eV: one down by 0.4 eV (53%), and four up by 8 to 14%. Another learned potential led DFT to a barrier over 0.1 eV lower in 2 of 27 (by 4 to 5%), and to such a deeper minimum in 1 of 28 (by 7% of its binding). Cells about twice as large moved 10 barriers by 0.05 eV on average (1.5% of their mean, but 45% of the smallest), and their binding energies by up to 7%, though the cases that depend most on the k-mesh weren't among them. In 4 cases VASP, on the same structures, differed by up to 0.02 eV in the barrier (at most 8%) and up to 0.13 eV in the binding energy (29% of that one).", "definitions": "A minimum counts if the guest has pulled none of the sheet's atoms from its place and lies within 3.2 Å of the defect's axis, or else only where no other was found. A landing is the lowest such one that an atom dropped from that side relaxed into, which can lie within the sheet, or at which the proposed paths stopped at over 2.1 Å from the middle on that side, if the way from there has the same top. A barrier is the path's top over that landing, so it leaves out the energy to get away again afterwards. The binding energy is the free atom's and the empty sheet's, less that of the deepest minimum that counts, which needn't lie on the path. A height is over the sheet's middle plane, as that lies about the atom. The solid metal is bcc Ta.", "empty_sheet": {"cell": "Mo27S53", "unstrained_lattice_constant_A": 3.172, "faces_are_alike": false, "widest_straight_channel_radius_to_the_nuclei_A": 1.76, "cell_moment_muB": {"r²SCAN+rVV10": 0.0, "HSE06+rVV10": 0.0, "rev-vdW-DF2": 0.0, "RPBE": 0.0}, "highest_filled_and_lowest_empty_level_from_the_upper_vacuum_eV": {"r²SCAN+rVV10": [-6.08, -4.83], "HSE06+rVV10": [-6.37, -4.65]}, "about": "This is the lowest form that was found from starts near the plain cut. One whose atoms have hopped to other sites could be lower.", "largest_move_as_the_opening_relaxed_A": 0.1}, "free_atom_moment_muB": {"r²SCAN+rVV10": 3.0, "HSE06+rVV10": 3.0, "rev-vdW-DF2": 3.0, "RPBE": 3.0}, "outcome": "On the way from below the atom meets a trap, out of which it has to climb about 2.8 eV in r²SCAN+rVV10, more than the barrier from that side.", "energies": {"barrier_from_above_eV": {"r²SCAN+rVV10": 3.59, "HSE06+rVV10": 3.75, "rev-vdW-DF2": 3.44, "RPBE": 3.32}, "barrier_from_below_eV": {"r²SCAN+rVV10": 1.94, "HSE06+rVV10": 2.03, "rev-vdW-DF2": 1.83, "RPBE": 1.75}, "binding_energy_eV": {"r²SCAN+rVV10": 6.29, "HSE06+rVV10": 6.46, "rev-vdW-DF2": 6.22, "RPBE": 5.28}, "top_over_the_free_atom_eV": {"r²SCAN+rVV10": -2.7, "HSE06+rVV10": -2.72, "rev-vdW-DF2": -2.77, "RPBE": -1.95}, "deepest_minimum_over_the_solid_metal_eV": {"r²SCAN+rVV10": 2.01}, "top_over_the_solid_metal_eV": {"r²SCAN+rVV10": 5.61}, "deepest_minimum_over_an_adatom_on_the_perfect_sheet_eV": {"r²SCAN+rVV10": -3.17, "HSE06+rVV10": -3.54, "rev-vdW-DF2": -3.05, "RPBE": -2.97}, "top_over_an_adatom_on_the_perfect_sheet_eV": {"r²SCAN+rVV10": 0.42, "HSE06+rVV10": 0.21, "rev-vdW-DF2": 0.39, "RPBE": 0.36}}, "agreement": {"barrier_from_above": "The 4 functionals span 0.43 eV (12% of r²SCAN+rVV10's value), and agree on the sign.", "binding_energy": "The 4 functionals span 1.18 eV (19% of r²SCAN+rVV10's value), and agree on the sign.", "top_over_the_free_atom": "The 4 functionals span 0.82 eV (30% of r²SCAN+rVV10's value), and agree on the sign."}, "rates": {"about": "log₁₀ of the passages a second of an atom at the upper landing, by Arrhenius's law with an assumed, and not calculated, attempt frequency of 10¹³ per second. It leaves out getting away on the far side, and the atom's leaving by easier ways.", "at_100_C": {"r²SCAN+rVV10": -35.5, "HSE06+rVV10": -37.6, "rev-vdW-DF2": -33.5, "RPBE": -31.8, "spread_in_decades": 5.8}, "at_400_C": {"r²SCAN+rVV10": -13.9, "HSE06+rVV10": -15.1, "rev-vdW-DF2": -12.8, "RPBE": -11.9, "spread_in_decades": 3.2}}, "landing_from_above": {"height_A": 1.93, "nearest_neighbours_A": {"Mo": [2.58, 2.59, 2.9], "S": [2.63, 2.63]}, "guest_hirshfeld_moment_muB": 0.77, "guest_bader_charge_e": 0.97, "largest_move_of_a_sheet_atom_A": 0.16, "cell_moment_muB": {"r²SCAN+rVV10": 1.0, "HSE06+rVV10": 1.0, "rev-vdW-DF2": 1.0, "RPBE": 1.0}, "highest_filled_and_lowest_empty_level_from_the_upper_vacuum_eV": {"r²SCAN+rVV10": [-4.69, -4.16], "HSE06+rVV10": [-5.01, -4.02]}}, "landing_from_below": {"height_A": -1.7, "nearest_neighbours_A": {"S": [2.3, 2.3, 2.37], "Mo": [2.33, 3.2, 3.2]}, "guest_hirshfeld_moment_muB": 0.1, "guest_bader_charge_e": 1.46, "sheet_bonds_opened": ["Mo–S from 2.39 to 3.63 Å", "Mo–S from 2.39 to 3.63 Å"], "largest_move_of_a_sheet_atom_A": 0.82, "cell_moment_muB": {"r²SCAN+rVV10": 1.0, "HSE06+rVV10": 1.0, "rev-vdW-DF2": 1.0, "RPBE": 1.0}, "highest_filled_and_lowest_empty_level_from_the_upper_vacuum_eV": {"r²SCAN+rVV10": [-5.21, -4.78], "HSE06+rVV10": [-5.57, -4.66]}}, "top_of_the_path": {"height_A": -1.43, "nearest_neighbours_A": {"S": [2.29, 2.36, 2.5, 2.57], "Mo": [2.49, 2.73, 2.97, 3.39]}, "guest_hirshfeld_moment_muB": 0.04, "guest_bader_charge_e": 1.38, "sheet_bonds_opened": ["Mo–S from 2.37 to 4.26 Å", "Mo–S from 2.39 to 3.32 Å", "Mo–S from 2.43 to 3.26 Å"], "largest_move_of_a_sheet_atom_A": 0.99, "cell_moment_muB": {"r²SCAN+rVV10": 1.0, "HSE06+rVV10": 1.0, "rev-vdW-DF2": 1.0, "RPBE": 1.0}, "highest_filled_and_lowest_empty_level_from_the_upper_vacuum_eV": {"r²SCAN+rVV10": [-5.55, -5.15], "HSE06+rVV10": [-5.87, -5.06]}, "energy_of_bending_the_sheet_alone_eV": 7.64}, "lower_minimum_with_an_atom_of_the_sheet_out_of_its_place": {"under_the_deepest_that_counts_eV": 0.67, "height_A": -0.21, "from_the_axis_A": 1.86, "nearest_neighbours_A": {"S": [2.41, 2.41, 2.42, 2.47, 2.52], "Mo": [2.58, 3.11, 3.16, 3.17, 3.18, 3.2, 3.21]}, "sheet_bonds_opened": ["Mo–S from 2.39 to 3.81 Å", "Mo–S from 2.39 to 3.06 Å", "Mo–S from 2.39 to 3.61 Å", "Mo–S from 2.37 to 4.78 Å", "Mo–S from 2.39 to 4.40 Å", "Mo–S from 2.43 to 5.00 Å"], "sheet_bonds_made": ["Mo–S from 4.06 to 2.55 Å", "Mo–S from 4.96 to 2.45 Å", "Mo–S from 3.89 to 2.39 Å"]}, "path": {"about": "From above to below, in r²SCAN+rVV10, without the finer mesh. Energies count from the landing from above, and the images' include the smearing's entropy.", "steps": [{"minimum_eV": 0.0, "height_A": 1.93, "nearest_neighbours_A": {"Mo": [2.58, 2.59, 2.9], "S": [2.63, 2.63]}}, {"hop": "climbed", "top_eV": 3.33, "images_height_A": [1.93, 1.64, 1.3, 0.99, 0.47, 0.3, -0.26, -0.27, -0.15], "images_eV": [0.0, 0.97, 2.41, 3.09, 2.95, 3.33, 2.25, 1.33, 0.63], "images_cell_moment_muB": [1.0, 1.0, 1.0, 1.0, 1.0, 1.0, 1.0, 1.0, 1.0], "its_dips_relaxed": [{"minimum_eV": 2.91, "height_A": 0.45, "nearest_neighbours_A": {"S": [2.38, 2.63, 2.63, 2.69, 2.94], "Mo": [2.49, 2.53, 2.81, 2.98]}}]}, {"minimum_eV": 0.63, "height_A": -0.15, "nearest_neighbours_A": {"S": [2.39, 2.4, 2.4, 2.54], "Mo": [2.73, 3.02, 3.06, 3.06, 3.15, 3.26, 3.31]}}, {"hop": "climbed", "top_eV": 3.55, "images_height_A": [-0.15, -0.56, -0.78, -1.43, -1.67, -1.73, -1.74, -1.72, -1.09], "images_eV": [0.63, 1.97, 2.57, 3.55, 2.59, 2.13, 2.5, 2.63, 2.02], "images_cell_moment_muB": [1.0, 1.0, 1.0, 1.0, 1.0, 1.0, 1.0, 1.0, 1.0], "its_dips_relaxed": [{"minimum_eV": 1.31, "height_A": -2.08, "nearest_neighbours_A": {"S": [2.17, 2.46, 2.46], "Mo": [2.66, 2.66, 3.26, 3.41]}}]}, {"minimum_eV": 2.02, "height_A": -1.09, "nearest_neighbours_A": {"S": [2.31, 2.34, 2.4, 2.6, 2.94], "Mo": [2.51, 2.74, 2.87, 3.36]}}, {"hop": "climbed", "top_eV": 2.69, "images_height_A": [-1.09, -1.52, -1.82, -1.75, -1.74, -1.97, -2.07], "images_eV": [2.02, 2.52, 2.53, 2.69, 1.99, 1.57, 1.31], "images_cell_moment_muB": [1.0, 1.0, 1.0, 1.0, 1.0, 1.0, 1.0]}, {"minimum_eV": 1.31, "height_A": -2.07, "nearest_neighbours_A": {"S": [2.17, 2.46, 2.46], "Mo": [2.65, 2.65, 3.26, 3.41]}}, {"hop": "climbed", "top_eV": 3.22, "images_height_A": [-2.07, -1.86, -2.04, -2.44, -2.51, -2.31, -1.89, -2.02, -2.07], "images_eV": [1.31, 1.39, 2.27, 3.22, 3.01, 2.67, 1.36, 1.0, 0.72], "images_cell_moment_muB": [1.0, 1.0, 1.0, 1.0, 1.0, 1.0, 1.0, 1.0, 1.0]}, {"minimum_eV": 0.72, "height_A": -2.07, "nearest_neighbours_A": {"S": [2.17, 2.47, 2.53], "Mo": [2.66, 2.73, 3.26]}}, {"hop": "climbed", "top_eV": 1.76, "images_height_A": [-2.07, -2.07, -1.77, -1.62, -1.7], "images_eV": [0.72, 0.82, 0.97, 1.76, 1.63], "images_cell_moment_muB": [1.0, 1.0, 1.0, 1.0, 1.0]}, {"minimum_eV": 1.63, "height_A": -1.7, "nearest_neighbours_A": {"S": [2.3, 2.3, 2.37], "Mo": [2.33, 3.2, 3.2]}}], "crosses_this_far_from_the_axis_A": 1.7, "higher_paths_tops_eV": [3.74, 3.87]}, "structures": {"about": "Cartesian positions in Å, from r²SCAN+rVV10, of the guest and of 24 of the sheet's atoms about its way.", "cell": [[14.276, 8.242, 0.0], [-14.276, 8.242, 0.0], [0.0, 0.0, 17.0]], "empty": ["Mo 3.14 -1.81 -0.03", "Mo 1.53 0.89 -0.08", "S 3.08 0.00 1.52", "S 3.16 0.02 -1.60", "Mo 4.74 0.92 0.00", "Mo -1.53 0.89 -0.08", "S 0.00 0.00 -1.65", "Mo -3.16 3.65 0.00", "S -1.54 2.67 1.52", "S -1.60 2.73 -1.60", "Mo 0.00 3.63 -0.03", "S 1.54 2.66 1.52", "S 1.60 2.73 -1.60", "S 0.00 5.45 1.55", "Mo 3.16 3.65 0.00", "S 4.75 2.74 1.57", "Mo -3.14 -1.81 -0.03", "S -1.54 -2.66 1.52", "S -1.56 -2.75 -1.60", "Mo 0.00 -1.77 -0.08", "S 1.54 -2.66 1.52", "S 1.56 -2.75 -1.60", "S -3.08 0.00 1.52", "S -3.16 0.02 -1.60"], "landing_from_above": ["Ta 0.00 0.48 1.77", "Mo 3.16 -1.85 -0.03", "Mo 1.58 0.94 -0.22", "S 3.02 -0.01 1.48", "S 3.24 -0.06 -1.65", "Mo 4.73 0.91 0.00", "Mo -1.58 0.94 -0.22", "S 0.00 0.00 -1.75", "Mo -3.16 3.64 -0.01", "S -1.48 2.64 1.51", "S -1.60 2.84 -1.67", "Mo 0.00 3.69 -0.08", "S 1.48 2.64 1.51", "S 1.60 2.84 -1.67", "S 0.00 5.47 1.54", "Mo 3.16 3.64 -0.01", "S 4.73 2.73 1.57", "Mo -3.16 -1.85 -0.03", "S -1.53 -2.66 1.53", "S -1.59 -2.76 -1.58", "Mo 0.00 -1.75 -0.07", "S 1.54 -2.66 1.53", "S 1.59 -2.76 -1.58", "S -3.02 -0.01 1.48", "S -3.24 -0.06 -1.65"], "landing_from_below": ["Ta 2.02 1.17 -1.77", "Mo 3.19 -1.88 -0.11", "Mo 1.26 0.73 0.39", "S 3.18 -0.07 1.49", "S 3.68 -0.39 -2.07", "Mo 4.76 0.83 -0.16", "Mo -1.59 0.98 -0.11", "S -0.03 -0.02 -1.64", "Mo -3.18 3.68 0.02", "S -1.52 2.72 1.51", "S -1.67 2.80 -1.62", "Mo -0.03 3.70 -0.11", "S 1.53 2.79 1.49", "S 1.50 3.39 -2.07", "S -0.01 5.47 1.54", "Mo 3.10 3.70 -0.16", "S 4.65 2.69 1.39", "Mo -3.14 -1.81 -0.01", "S -1.51 -2.66 1.53", "S -1.61 -2.79 -1.59", "Mo 0.06 -1.87 -0.11", "S 1.59 -2.68 1.51", "S 1.60 -2.84 -1.62", "S -3.06 0.03 1.53", "S -3.22 0.00 -1.59"], "top_of_the_path": ["Ta 0.74 1.17 -1.45", "Mo 3.05 -1.80 0.06", "Mo 2.07 1.09 0.66", "S 2.80 -0.39 2.15", "S 3.02 0.13 -1.40", "Mo 4.74 1.07 -0.01", "Mo -1.69 0.59 -0.34", "S -0.53 -0.54 -2.29", "Mo -3.06 3.57 -0.08", "S -1.40 2.47 1.28", "S -1.36 2.62 -1.72", "Mo 0.18 3.75 -0.09", "S 1.69 3.05 1.72", "S 1.79 3.24 -1.86", "S 0.02 5.49 1.57", "Mo 3.28 3.79 0.03", "S 4.80 2.81 1.62", "Mo -3.24 -1.90 -0.11", "S -1.61 -2.69 1.44", "S -1.72 -2.97 -1.66", "Mo -0.16 -1.88 -0.27", "S 1.36 -2.71 1.44", "S 1.59 -2.79 -1.61", "S -3.09 -0.08 1.45", "S -3.39 -0.09 -1.75"]}, "run_times": ["relaxation with r²SCAN+rVV10 in our DFT code (3 atoms): 6 s on 8 vCPUs (AMD EPYC).", "starting structures, relaxed by the learned potential PET-MAD-S 1.6 (80 atoms): 50 s on 4 vCPUs (AMD EPYC).", "r²SCAN+rVV10 relaxations in our DFT code, with searches for lower electronic states, 33 runs (80 to 81 atoms): 90 to 1,698 s each on 16 vCPUs (AMD EPYC, Intel Xeon).", "a search for resting places and paths, by the learned potential PET-MAD-S 1.6 (81 atoms): 1,490 s on 8 vCPUs (Intel Xeon).", "r²SCAN+rVV10 climbing elastic band in our DFT code, with a search for lower electronic states at its top, 12 runs (81 atoms): 887 to 2,618 s each on 16 vCPUs (AMD EPYC).", "single points in our DFT code, with searches for lower electronic states, by r²SCAN+rVV10, rev-vdW-DF2, RPBE, 5 runs (1 to 81 atoms): 84 to 1,106 s each on 16 vCPUs (AMD EPYC).", "HSE06+rVV10 single point in our DFT code, started from r²SCAN+rVV10's, with searches for lower electronic states, 5 runs (1 to 81 atoms): 16 to 58 s each on one H200.", "single points in our DFT code, with searches for lower electronic states, by r²SCAN+rVV10 (80 atoms): 315 s on 16 vCPUs (AMD EPYC).", "r²SCAN+rVV10 relaxation of the solid metal in our DFT code (1 atoms): 20 s on 8 vCPUs (AMD EPYC)."]}